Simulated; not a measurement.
{"title": "A matched pair for the selective deposition of Mo: MoF₆, with no inhibitor, on hydroxylated SiGe and on Si₃N₄", "precursor": "MoF₆ [molybdenum hexafluoride]", "co-reactant": "H₂ [hydrogen]", "series": ["Selective deposition: MoF₆ [molybdenum hexafluoride], with no inhibitor, on two surfaces. The first is each member in turn, and the second is amorphous Si₃N₄ with 4.3 NH₂ and 4.3 NH per nm²"], "method": "Plane-wave PAW DFT, on periodic slabs. Learned potentials quenched any glass and proposed the poses and paths, and r²SCAN+rVV10 refined the lowest, so it gives the structures, bond lengths and charges. The other functionals' energies are single points on those structures, with hybrids only where the slab has a gap. A lower pose or path may exist, and only a few sorts of first reaction were searched.", "known_errors": "Such calculations failed our test of whether they predict a measured selectivity. A kinetic rule, which we fixed beforehand, turned their energies into a call of growth on one surface, on the other, or with no selectivity. It was right for 22 of 50 published cases (44%), where always saying “no selectivity” is right for 25. Of the 25 selective cases it got 6 and had 3 backwards, and it called 9 of the other 25 selective. Where all the functionals agreed it was right for 19 of 38. On 24 further cases it got 11, as does that same guess. This tests the slabs, the energies and that rule together, and says nothing of any one energy's accuracy. The simpler comparisons of rates that are given here weren't tested themselves, and neither they nor the methods' agreement should be read as a forecast of whether or where a film grows. Each surface is one small, ideal patch, which is taken to stay as it is. A rate is that of the most reactive site that was found, however scarce, so a face with few such sites can seem as reactive as one with many. Steps, grain boundaries, dirt, later reactions, the precursor's decomposition in the gas and the growth of nuclei are left out, so a ratio of first steps' rates isn't a film's selectivity. This method's transition states missed our check against measurements: r²SCAN+rVV10 put 18 of 19, mostly of small molecules on silicon and metals, lower against the gas than experiments do, and was off by 0.38 eV on average (76% of their mean size, or 3.7 decades in a rate at 250 °C), and rev-vdW-DF2 by 0.30 eV (59%). A second check judged r²SCAN+rVV10's mean errors by pass marks that we fixed beforehand. Its measurements are mostly of small molecules, and its desorptions mostly of weakly bound ones, near 200 K. The 55 free-energy barriers to desorption from metals were 22% off, mostly too high, which passes, but is no better than guessing one value for all (rev-vdW-DF2 was 30% off, mostly too low, and misses). Without Au and Ag r²SCAN+rVV10's error is 32%, which would miss. The 31 on bare oxides and graphite were 18% off, which passes (rev-vdW-DF2 was 29% off, and misses). The 20 prefactors of desorption were 1.5 decades off, mostly too high, which only just passes, but is no better than guessing one value for all. The 16 free-energy barriers to a first reaction on metals were 26% off, mostly too low, which misses (rev-vdW-DF2 was 26% off, mostly too low, and misses). The 14 free-energy barriers to a layer's decomposition on metals were 51% off, mostly too high, which misses, and is no better than guessing one value for all (rev-vdW-DF2 was 50% off, and misses). The worst was four times too high, in a perfect layer that left its fragments no free site, and 3 more layers gave no value. The 10 chances that a precursor reacts at a collision were 4.2 decades off, too high in 8, which misses, and is no better than guessing one value for all (rev-vdW-DF2 was 4.0 decades off, too high in 8, and misses). About half of those references are our estimates from the dose that saturates a face, whereas the calculation is for its best site. The 12 chances that H₂ or CH₄ reacts at a collision with a metal were 1.6 decades off, too high in 12, which passes (rev-vdW-DF2 was 1.0 decades off, too high in 10, and passes). The 43 full layers' densities were 27% off, which misses. On metals the outcome was right for 42 of 43 molecules that react on heating, and 18 of 27 that leave whole, which misses. Another 5 of its slowest cases hadn't ended. No rate was checked for a precursor of Mo, Ru or Hf, on a native oxide, or for any precursor on a layer. The Si₃N₄ slab isn't in its lowest form. The values here count from the slab as it was prepared, unless they say otherwise.", "definitions": "Energies are electronic ones, in eV, with no zero-point term. A binding energy, a top and a reaction energy count from the surface and the molecule apart, and are negative where they lie lower. A reaction's top is its highest saddle, or what stands in for one, and its products may lie higher still. Its barrier is that top above the whole molecule's bound state, as it's given. No barrier was searched between that state and the gas or a path's start, so the desorption barrier is taken as the binding's size. A reaction's values are those of the site where its path was followed, and its product may lie lower at another. A table of the fastest reaction's rates takes each method's own fastest at each temperature. A star marks what is bound to the surface, and ·H a molecule or ligand that has taken up a hydrogen.", "rates": {"about": "Rates are by transition-state theory, from each named method's energies on r²SCAN+rVV10's structures, with a value for each temperature. The spread is the range of the methods' logarithms. rev-vdW-DF2 and optB88-vdW are close kin, so their agreement shows little. Gases are ideal, with their translation, rigid rotation, symmetry number and spin. Calculated vibrations are r²SCAN+rVV10's harmonic ones, of the whole molecule and of the surface's light atoms that it engages. A small imaginary one counts as real, and any under 50 cm⁻¹ is raised to that. Estimated vibrations come from a rule of ours, which turns a gas's rigid motions into soft vibrations and is fitted to calculated ones, so their prefactors are only typical ones. On 919 calculated states, most of them outside that fit, it misses the free energy's thermal part by 12% on average (about 13-fold in a rate at 280 °C), and by far more with bulky ligands, so it's shifted to match a like calculated state where there is one. Every site is taken to cover 0.2 nm², to match the calculated one, to ignore its neighbours and to trap each molecule that strikes it while it's empty. Desorption follows from that by detailed balance. “At once” marks a constant over kT/h, about 10¹³ s⁻¹, where this theory fails and no spread is given. A reaction's rate is how fast an unreacted site is converted for good, if that were its only reaction. A product can fall back until its by-product leaves, or until a further step uses it up, which is assumed to take a second. Only the time that a site spends unreacted is counted, so a rate can exceed that step's. The rate includes the wait for a molecule, so it can't exceed the collisions, and methods that all reach that limit may still differ on the barrier. Tunnelling, other conformers and a weakly bound molecule's free gliding are left out, so the spread isn't the whole error. These are single steps on an ideal face, and not rates of growth.", "celsius": [250, 400, 550], "pressures_Pa": {"precursor": 10, "co-reactant": 100}}, "surfaces": {"hydroxylated SiGe": {"is": "Si₀.₅Ge₀.₅(100), with OH on each dimer's Si and H on its Ge, on alternate sides of the row", "note": "The alloy is one random arrangement, with each layer half Ge and every dimer Si–Ge, whereas Ge gathers at a real face.", "slab's_band_edges_from_the_vacuum_eV": {"r²SCAN+rVV10": {"highest_filled": -4.72, "lowest_empty": -3.24}, "HSE06-D3(BJ)": {"highest_filled": -4.98, "lowest_empty": -3.09}}}, "Si₃N₄": {"is": "amorphous Si₃N₄ with 4.3 NH₂ and 4.3 NH per nm²", "note": "This is one patch of 1.2 nm² of one glass, whose sites differ from each other and from other patches'. Its top has tetrahedra that share an edge, which may be unusually reactive.", "slab's_band_edges_from_the_vacuum_eV": {"r²SCAN+rVV10": {"highest_filled": -4.53, "lowest_empty": -0.76}, "HSE06-D3(BJ)": {"highest_filled": -5.15, "lowest_empty": -0.75}}}}, "precursor_on_the_clean_surfaces": {"hydroxylated SiGe": {"cell": "1.22 nm², 84 atoms before the gas, 2×2 k-points and 570 eV", "doubts": ["Some of these results are doubtful; see the notes after them."], "whole_molecule": {"held_by": "2 hydrogen bonds between its F and the face's H", "shortest_distances_Å": {"its F to the face's H": 1.75}, "its_most_stretched_bond": "Mo–F, by 6%", "binding_energy_eV": {"r²SCAN+rVV10": -1.02, "rev-vdW-DF2": -0.92, "optB88-vdW": -1.11, "HSE06-D3(BJ)": -1.07, "spread": "0.19 eV (19%)"}, "vibrations": "calculated", "desorption": {"log10_prefactor_per_second_at_400_C": 15.4, "log10_rate_constant_per_second": {"r²SCAN+rVV10": [6.7, 8.7, 9.9], "rev-vdW-DF2": [7.6, 9.4, 10.5], "optB88-vdW": [5.8, 8.0, 9.3], "HSE06-D3(BJ)": [6.1, 8.2, 9.5], "spread": [1.8, 1.4, 1.2]}}}, "fastest_reaction_by_r²SCAN+rVV10_at_400_C": {"equation": "MoF₆ → MoF₆*, with new covalent bonds", "doubts": ["Some of these results are doubtful; see the notes after them."], "sort": "a reaction in which the face's Si–Ge bond parts", "lengths_at_its_top_Å": {"Si–Ge, parting": 2.93, "F–Si, forming": 1.79, "F–Ge, forming": 3.83}, "barrier_eV": {"r²SCAN+rVV10": 0.6, "rev-vdW-DF2": 0.75, "optB88-vdW": 0.72, "HSE06-D3(BJ)": 0.39, "spread": "0.36 eV (60%)"}, "reaction_energy_eV": {"r²SCAN+rVV10": -2.17, "rev-vdW-DF2": -1.43, "optB88-vdW": -1.75, "HSE06-D3(BJ)": -2.77, "spread": "1.34 eV (62%)"}, "vibrations": "calculated and estimated", "log10_prefactor_per_second_at_400_C": 12.3, "notes_on_the_results": {"doubts": ["The total spin changes on its way, and that crossing wasn't calculated."]}}, "other_reactions": [{"equation": "O–H* + MoF₆ → O–MoF₅* + HF", "r²SCAN+rVV10": {"reaction_energy_with_the_by_product_in_the_gas_eV": -0.87}}], "notes_on_the_results": {"doubts": ["In r²SCAN+rVV10 the bound molecule closes the slab's gap, so part of an electron has probably moved between them, and the binding may depend more than usual on the cell and the functional."]}}, "Si₃N₄": {"cell": "1.16 nm², 105 atoms before the gas, 1×1 k-points and 570 eV", "whole_molecule": {"held_by": "1 bond between its Mo and the face's N and 4 hydrogen bonds between its F and the face's H", "shortest_distances_Å": {"its Mo to the face's N": 2.32, "its F to the face's H": 2.12}, "bader_charge_of_the_bound_molecule_e": -0.38, "binding_energy_eV": {"r²SCAN+rVV10": -1.23, "rev-vdW-DF2": -0.95, "optB88-vdW": -1.14, "HSE06-D3(BJ)": -1.15, "spread": "0.28 eV (23%)"}, "vibrations": "calculated", "desorption": {"log10_prefactor_per_second_at_400_C": 17.3, "log10_rate_constant_per_second": {"r²SCAN+rVV10": [7.0, 9.3, 10.8], "rev-vdW-DF2": [9.7, 11.4, 12.5], "optB88-vdW": [7.9, 10.0, 11.3], "HSE06-D3(BJ)": [7.8, 9.9, 11.3], "spread": [2.7, 2.1, 1.7]}}}, "fastest_reaction_by_r²SCAN+rVV10_at_400_C": {"equation": "N–H* + MoF₆ → N–MoF₅* + HF", "doubts": ["Some of these results are doubtful; see the notes after them."], "sort": "exchange of its F with the face's N–H", "lengths_at_its_top_Å": {"N–H, parting": 1.43, "Mo–F, parting": 1.9, "Mo–N, forming": 2.2}, "barrier_eV": {"r²SCAN+rVV10": 0.59, "rev-vdW-DF2": 0.58, "optB88-vdW": 0.62, "HSE06-D3(BJ)": 0.6, "spread": "0.04 eV (7%)"}, "reaction_energy_with_the_by_product_in_the_gas_eV": {"r²SCAN+rVV10": -0.37, "rev-vdW-DF2": -0.33, "optB88-vdW": -0.47, "HSE06-D3(BJ)": -0.64, "spread": "0.31 eV (84%)"}, "desorption_barrier_of_the_by_product_eV": {"r²SCAN+rVV10": 0.44, "rev-vdW-DF2": 0.39, "optB88-vdW": 0.44, "HSE06-D3(BJ)": 0.35, "spread": "0.09 eV (20%)"}, "vibrations": "calculated", "log10_prefactor_per_second_at_400_C": 12.1, "notes_on_the_results": {"doubts": ["Another proposed path, which might be lower, came to nothing in DFT."]}}, "other_reactions": [{"equation": "MoF₆ → MoF₅* + F*, opening one of the face's Si–N bonds", "r²SCAN+rVV10": {"reaction_energy_eV": -1.85}, "notes_on_the_results": {"doubts": ["At 400 °C its product mostly falls back."]}}]}}, "co_reactant_on_what_the_precursor_leaves_at_250_C": {"Si₃N₄": {"the_fragment": "It's the product of N–H* + MoF₆ → N–MoF₅* + HF. The fragment is taken as given. By r²SCAN+rVV10 at 250 °C and 10 Pa it forms at 10^4.0 s⁻¹ for each site. That first reaction has doubts of its own. An atom that is called the face's may be the fragment's.", "cell": "1.16 nm², 110 atoms before the gas, 1×1 k-points and 570 eV", "whole_molecule": {"held_by": "no bond or hydrogen bond, going by distances", "shortest_distances_Å": {"its H to the face's Si": 3.14}, "bader_charge_of_the_bound_molecule_e": 0.0, "binding_energy_eV": {"r²SCAN+rVV10": -0.08, "rev-vdW-DF2": -0.09, "optB88-vdW": -0.11, "HSE06-D3(BJ)": -0.1, "spread": "0.03 eV"}, "vibrations": "calculated", "desorption": {"log10_prefactor_per_second_at_400_C": 12.4, "log10_rate_constant_per_second": {"r²SCAN+rVV10": [12.7, 12.6, 12.6], "rev-vdW-DF2": [12.6, 12.6, 12.5], "optB88-vdW": [12.4, 12.4, 12.4], "HSE06-D3(BJ)": [12.5, 12.5, 12.4], "spread": [0.3, 0.2, 0.2]}}}, "fastest_reaction_by_r²SCAN+rVV10_at_400_C": {"equation": "MoF₅* + H₂ → MoHF₄* + HF", "doubts": ["Some of these results are doubtful; see the notes after them."], "sort": "transfer of its hydrogen to the fragment's F", "lengths_at_its_top_Å": {"H–H, parting": 2.05, "Mo–F, parting": 3.18, "Mo–H, forming": 1.65}, "barrier_eV": {"r²SCAN+rVV10": 0.89, "rev-vdW-DF2": 0.95, "optB88-vdW": 1.01, "HSE06-D3(BJ)": 0.98, "spread": "0.12 eV (13%)"}, "top_eV": {"r²SCAN+rVV10": 0.81, "rev-vdW-DF2": 0.86, "optB88-vdW": 0.9, "HSE06-D3(BJ)": 0.88, "spread": "0.09 eV (11%)"}, "reaction_energy_with_the_by_product_in_the_gas_eV": {"r²SCAN+rVV10": 1.25, "rev-vdW-DF2": 1.23, "optB88-vdW": 1.31, "HSE06-D3(BJ)": 0.86, "spread": "0.45 eV (36%)"}, "the_same_with_the_product_settled_to_a_lower_form_which_the_rates_do_not_use_eV": {"r²SCAN+rVV10": 1.02, "rev-vdW-DF2": 0.99, "optB88-vdW": 1.09, "HSE06-D3(BJ)": 0.54, "spread": "0.55 eV (54%)"}, "desorption_barrier_of_the_by_product_eV": {"r²SCAN+rVV10": 0.64, "rev-vdW-DF2": 0.59, "optB88-vdW": 0.63, "HSE06-D3(BJ)": 0.6, "spread": "0.05 eV (8%)"}, "vibrations": "calculated", "log10_prefactor_per_second_at_400_C": 9.0, "notes_on_the_results": {"doubts": ["Its saddle is very loose, or another motion's."]}}, "log10_rate_of_the_fastest_reaction_per_site_per_second": {"r²SCAN+rVV10": [-6.8, -4.6, -3.3], "rev-vdW-DF2": [-7.2, -5.0, -3.6], "optB88-vdW": [-7.6, -5.2, -3.8], "HSE06-D3(BJ)": [-7.3, -5.1, -3.7], "spread": [0.8, 0.6, 0.5]}}}, "comparison": {"about": "These are calculated steps on ideal slabs, and no forecast of whether or where a film grows, even where the methods agree. A rule that we built on such steps called 22 of 50 published cases of selective deposition rightly (44%), where always saying “no selectivity” gets 25. What follows comes from the same states as the rates above. The precursor's uptake is how often an empty site gains it for at least a second. Where the bound molecule stays that long, every collision is assumed to count, less any that a calculated saddle before that state turns back. Otherwise it's the collisions times the chance of its likeliest reaction that leaves its central atom there. It has a range where a product can fall back or carry that atom off, or where the whole molecule, if it ignored its neighbours, would fill most sites but leaves within a second, as the further step that uses that state up takes a second or no time. Where r²SCAN+rVV10 has a by-product leave within that second, its calculated exit is the further step, and gives no range.", "log10_of_the_precursor's_uptake_on_hydroxylated SiGe_over_that_on_Si₃N₄": {"r²SCAN+rVV10": [-0.2, 0.0, 0.0], "rev-vdW-DF2": [0.5, 0.6, 0.7], "optB88-vdW": [0.3, 0.9, "-0.1 to 0.9"], "HSE06-D3(BJ)": [0.7, 1.6, 2.0], "spread": [0.9, 1.6, 2.1]}, "at_400_C": "By r²SCAN+rVV10, on hydroxylated SiGe the precursor is taken up by reacting (MoF₆ → MoF₆*, with new covalent bonds), at about 10^3 s⁻¹. On Si₃N₄ the precursor is taken up by reacting (N–H* + MoF₆ → N–MoF₅* + HF), at about 10^3 s⁻¹. Its calculated uptake is within tenfold on the two by r²SCAN+rVV10, rev-vdW-DF2 and optB88-vdW, but at least tenfold faster on hydroxylated SiGe by HSE06-D3(BJ). It's over 1 s⁻¹ on both by all 4 methods."}, "run_times": {"about": "Measured hours of all the calculations that this pair draws on, most of which other records share. A card is a GPU.", "programs": ["dft", "dft", "PET-MAD-S 1.6.0", "simple-dftd3 1.7"], "r²SCAN+rVV10": {"core_hours": 1114.5}, "rev-vdW-DF2": {"core_hours": 30.79}, "optB88-vdW": {"core_hours": 28.19}, "HSE06-D3(BJ)": {"core_hours": 114.79, "card_hours": 0.09}, "searches, and other runs": {"core_hours": 173.41, "card_hours": 0.25}}}